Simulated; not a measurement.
{"formula": "La2CuTe4", "space_group": "P2_1/m", "property": "orbital make-up of the electronic states", "method": {"name": "r²SCAN+rVV10, with Löwdin's projections of the states", "program": "our DFT code", "known_error": "In our tests on 61 crystals, our DFT code and VASP agreed within 0.05 eV on a centre and 1 point on a share nine times in ten, but another choice of orbitals often changes a share by 10 to 60% of itself, and typically moves a centre by 0.1 eV, or by 0.3 for an early metal's d and 0.7 for a metal's p."}, "notes": ["Our DFT code projects the states on free atoms' orbitals, made orthogonal by Löwdin's method, and our own script averages over energy, so counts and shares are approximate.", "A shell's centre is the mean energy of the middle 80% of its filled states, over all its element's atoms, and its marks are the means around their 10% and 90% points. Its count includes its share of the bonds, so a formally empty shell has one too.", "Energies are from the Fermi level, and states are counted down to −12 eV, or −17 for La 5d, Te 5s and Te 5p. A shell may have gaps between its marks, so its centre is a mean and needn't be a level. Weight in a distant band can pull a mark far out, and the centre too.", "Densities of states are of both spins, and are converged to about 5%, except beside narrow peaks and in dips. Those at the Fermi level are averaged over about 0.1 eV, so beside a steep edge they take in its tail.", "The rest of the states lies in shells that aren't named, such as most elements' outer s, or in no orbital, as between the atoms. Most metals' empty p shells aren't projected on, so their neighbours' counts and shares take in part of that weight.", "The d shell of La is wide enough to take in part of the neighbours' states, so its weight in the filled states and at the Fermi level can be too high.", "The f shell of La is empty in the free atom, so its count is mixed in from other states, and its weight in the filled states and at the Fermi level depends much on the projection.", "These states are calculated without spin–orbit coupling, which would split Te 5p."], "values": {"filled_shells": {"La 5d": {"electrons_per_atom": 1.9, "centre_eV": null, "lower_mark_eV": null, "upper_mark_eV": -1.6}, "La 4f": {"electrons_per_atom": 0.2, "centre_eV": -2.1, "lower_mark_eV": -4.6, "upper_mark_eV": -0.8}, "Cu 3d": {"electrons_per_atom": 9.8, "centre_eV": -3.11, "lower_mark_eV": -4.1, "upper_mark_eV": -1.8}, "Te 5s": {"electrons_per_atom": 1.7, "centre_eV": -11.57, "lower_mark_eV": -12.6, "upper_mark_eV": -9.5}, "Te 5p": {"electrons_per_atom": 4.5, "centre_eV": -3.2, "lower_mark_eV": -5.1, "upper_mark_eV": -1.5}}, "states_at_the_fermi_level_per_eV_per_atom": 0.11, "mean_states_per_eV_per_atom_in_ranges_from_the_fermi_level": {"−1.5 to 0 eV": 0.27, "−0.3 to 0 eV": 0.091, "0 to 0.3 eV": 0.12, "0 to 1.5 eV": 0.9}, "shares_at_the_fermi_level_percent": {"Te 5p": 48, "La 5d": 27, "La 4f": 10, "Cu 3d": 6, "Te 5s": 2, "the rest": 7}, "states_at_the_fermi_level_per_eV_per_atom_of_its_element": {"La 5d": 0.11, "La 4f": 0.039, "Cu 3d": 0.044, "Te 5s": 0.004, "Te 5p": 0.095}}, "structure": {"cell": {"a": 7.642, "b": 6.448, "c": 8.95, "beta": 107.04}, "sites": [["La", "2e", 0.2337, 0.25, 0.4356], ["La", "2e", 0.2394, 0.25, 0.9323], ["Cu", "2e", 0.7649, 0.25, 0.3155], ["Te", "2e", 0.9188, 0.25, 0.6083], ["Te", "2e", 0.9223, 0.25, 0.1023], ["Te", "4f", 0.4911, 0.5052, 0.2471]], "relaxed_in": "r²SCAN+rVV10", "starting_structure": "a calculated one from the Alexandria database"}, "ground_state": {"method": "r²SCAN+rVV10", "program": "our DFT code", "energy_above_hull_meV_per_atom": 34, "magnetic_order": "none"}, "notes_on_the_results": {"notes": ["Part of La 5d lies far down, among the s bands, which pull its lower mark down to −9.8 eV, and can pull its centre too, which comes out at −3.62 eV, so neither is given as a value.", "Within 1.5 eV of the Fermi level the density of states, per eV and atom and averaged over about 0.1 eV, is highest (7.61) at the upper end of that range. Within 1.5 eV of the Fermi level it is lowest (0.086) at −0.25 eV."]}, "run_times": {"this_property": ["Our DFT code, r²SCAN+rVV10 single point with density of states (14 atoms, 120 k-points, 720-point k-mesh for the density of states): 42 s on 16 vCPUs (AMD EPYC)."]}}